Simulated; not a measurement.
{"subject": "A step of wet etching: the Ge–H bond of Ge(OH)₃–H, attacked in water by peracetic acid, as an oxidant, with 3 further water molecules", "context": "The molecule can be a dissolved product of etching. The etchant is met in mixtures of HF, H₂O₂ and acetic acid. Clusters and etchants are crossed systematically, so this needn't be a workable etch, and one step's rate isn't a film's etch rate.", "cluster_smiles": "[OH][Ge:1]([OH])([OH])[H:2]", "etchant_smiles": "[OH:3][O:4]C(C)=O", "numbered_atoms": "1 is the centre, 2 leaves it, and 3 or an atom like it attacks, and parts from 4. Protons on N, O, S and halogens are free to move, so the names are of the starting forms.", "total_charge": 0, "method": {"search": "A learned potential (OrbMol-v2), with a correction for the solvent that we fitted to DFT, searched at random for the complexes, intermediates and saddles, with protons passing directly or by way of the other molecules. It kept only paths on which the named etchant breaks the named bond, though a water may bind the centre too, and which leave the cluster's other bonds whole. So an attack by another of the molecules, on another bond or on a capping group may be faster. Most of that search ran on a quicker network that we taught to copy the potential, which then refined the lowest. A further search sought only a 1,2-shift, in which the oxidant's O binds one end of the bond, and the other end moves on to it as the oxidant splits. All structures are closed shells, so no path by way of radicals, or of the solid's own electrons and holes, was searched.", "structures_and_vibrations": "B3LYP-D4 in PySCF, in a C-PCM continuum of water with SMD's radii (but at least 2 Å for metals), then converged the lowest candidates, followed each saddle downhill to both its ends by relaxations in short steps, and gave the vibrations, by differences of its forces. Its basis is def2-SVP on H to F, and def2-TZVP on heavier atoms without the main groups' f functions, with diffuse functions on N, chalcogens and halogens. Every structure, vibration and energy here is from DFT or beyond. ", "energies": "Final energies are single points by PySCF, in the def2-TZVPD basis with density fitting, in SMD's continuum of water at 25 °C, with SMD18's radii for Br and I and at least 2 Å for each metal. Elements past Kr have def2's scalar-relativistic core potentials, and there is no other relativity, no spin–orbit coupling and no counterpoise correction. The second continuum is C-PCM, with 1.2 times the van der Waals radii (1.32 Å for H, and at least 2.4 Å for metals) and no surface tensions. The values in a vacuum are on the same structures. There most ions with two or more negative charges don't bind their last electrons, which only the basis holds in. CCSD(T) is a composite estimate of its basis limit in a vacuum, with ωB97M-V's solvation energy added: Hartree–Fock in quadruple zeta, MP2's correlation extrapolated from triple and quadruple zeta (both by PySCF), and Psi4's DLPNO-CCSD(T) less its local MP2 in triple zeta, with its normal cut-offs, but for a tight one on pairs and looser ones on triples. The bases are jun-cc-pV(n+d)Z for H, B to F and Al to Cl, cc-pwCVnZ for the d block, and aug-cc-pwCVnZ less its highest diffuse shell for the heavier p block, with core potentials from Cu on. The d block's outer cores and the heavier p block's d shells are correlated, and other cores are frozen. On 14 small reactions of ours, the local approximation was 0.014 eV (0.6% of their mean size) from canonical CCSD(T) on average, and at most 0.04 eV (3%), and bound every complex a little too weakly.", "charges_and_bond_orders": "Charges, Wiberg's bond orders (both in intrinsic atomic orbitals) and frontier levels are ωB97M-V's in SMD. Atoms are numbered by their lines in that point's own structure, and angles are in degrees.", "free_energies": "A free energy adds to each method's energy the zero-point and thermal terms of a rigid rotor and harmonic oscillator, with Grimme's free-rotor entropy for soft modes, at 1 mol/L. Each state is the lowest arrangement that was found for it, with no symmetry number or entropy of conformers, so values are for one bond. Changes of conformer and of hydrogen bonds, the moves of protons away from an intermediate's centre or within the reactants' and products' complexes, and a metal's uptake of water are all taken to be fast.", "barriers_and_rates": "The barrier is the largest rise in free energy along the path, from the separate reactants, their complex, or any intermediate that is reached before that rise's top. B3LYP-D4, with estimated thermal terms, judges which minima off the path are so reached. But where such a minimum seemed deep enough to raise the barrier, and its way in lay within about 30 kJ/mol of that top, ωB97M-V at 25 °C settles it for all methods. Every method's barrier is along the path that is lowest by ωB97M-V, which needn't be its own lowest. Rates are Eyring's, with no tunnelling or recrossing. The continuum is that of pure water at 25 °C at every temperature, which is a rough stand-in for a hot or concentrated bath, and its own entropy is counted in the energy. Bringing molecules together costs a gas's entropy here, so a barrier from the separate reactants probably grows too fast with temperature, by roughly 15 kJ/mol in 100 K, and these rates give no reliable activation energy."}, "known_errors": "These calculations missed their check against measurements, in every method. On 31 measured rates of molecules in water, ωB97M-V's barriers are 13 kJ/mol (17%) off on average, which is over a hundredfold in rate. It orders 49 of 53 clearly different pairs of molecules' rates rightly, but its differences are about as far off as the measured ones are large. Against 19 etch rates of Si, Ge and their compounds, each taken as one site's barrier, it's 27 kJ/mol (30%) off, and orders only 16 of 21 clear pairs rightly, so it doesn't predict selectivities. Its 22 activation energies are 30 kJ/mol (51%) too low on average. No molecule tested an oxidation, fluoride's attack on Si, or any bond of Si or Ge but Si–O, and nothing tested HfO₂, ZrO₂, a low-k film or any III–V compound but AlN. For bonds of Ge, ωB97M-V rightly makes SiGe slower than Si in TMAH, but with a barrier 40 kJ/mol (46%) too high. That of Ge in H₂O₂ is 57 (83%) too high, which wrongly makes it slower than Si there, though it really etches far faster. In our oxidations by peroxides, ωB97M-V is on average 14 kJ/mol (about 12% of the barrier) above CCSD(T) at 100 highest saddles whose O–O is over 1.7 Å, by up to 49, but on average level with it at 292 shorter ones. So a barrier with a long O–O is probably too high, and its choice between two mechanisms with unlike O–O lengths is unreliable. The products' complex is the lowest oxidised form that was found, which may lie further steps beyond the last saddle. In our own tests, three new searches in place of the one, with an earlier and less thorough way of following them up, moved 102 barriers by 4 kJ/mol (6%) on average, 13 of them by over 10, and by at most 26. Converging and vibrating the structures again in a triple-zeta basis on every atom moved 21 smaller cases' barriers by 1.2 kJ/mol (1.4%) on average, and by at most 4. The forces leave out the grid's response. Adding it, on a finer grid, moved 34 structures' free energies by 0.3 kJ/mol on average (0.4% of a typical barrier), and by at most 3.", "separate_reactants": {"about": "The zero of every level is the cluster alone at 1 mol/L, and the etchant together with its waters at 1 mol/L, each in the continuum.", "cluster": {"centre": "Ge2", "centre's_charge": 1.52, "centre's_neighbours": [{"atoms": "Ge2–H6", "group": "H, which leaves", "length_ang": 1.523, "bond_order": 0.88, "charge": -0.11}, {"atoms": "Ge2–O1", "group": "OH", "length_ang": 1.789, "bond_order": 0.76, "charge": -0.88, "hydrogen_bonds_accepted": 0, "angle_from_the_leaving_atom": 116}, {"atoms": "Ge2–O3", "group": "OH", "length_ang": 1.794, "bond_order": 0.77, "charge": -0.89, "hydrogen_bonds_accepted": 0, "angle_from_the_leaving_atom": 107}, {"atoms": "Ge2–O4", "group": "OH", "length_ang": 1.79, "bond_order": 0.76, "charge": -0.89, "hydrogen_bonds_accepted": 0, "angle_from_the_leaving_atom": 115}], "highest_filled_eV": -11.353, "lowest_empty_eV": 0.874}, "etchant_with_its_waters": {"molecules": "C₂H₄O₃ + 3 H₂O", "highest_filled_eV": -11.032}}, "mechanism": "oxidation in several steps", "lowest_path_found": [{"point": "the reactants' complex", "molecules": "C₂H₄O₃ + GeH₄O₃ + 3 H₂O", "free_energy_at_25_C_kJ_per_mol": {"ωB97M-V": 20.3, "PBE0-D3(BJ)": 15.9, "r²SCAN-D4": 14.9, "LC-ωPBE-D3(BJ)": 23.2, "ωB97M-V in C-PCM": 25.7}, "energy_without_thermal_terms_by_ωB97M-V_kJ_per_mol": -44.9, "centre": "Ge2", "centre's_charge": 1.5, "centre's_neighbours": [{"atoms": "Ge2–H5", "group": "H, which leaves", "length_ang": 1.52, "bond_order": 0.9, "charge": -0.09}, {"atoms": "Ge2–O1", "group": "OH", "length_ang": 1.797, "bond_order": 0.74, "charge": -0.85, "hydrogen_bonds_accepted": 1, "angle_from_the_leaving_atom": 110}, {"atoms": "Ge2–O3", "group": "OH", "length_ang": 1.808, "bond_order": 0.71, "charge": -0.85, "hydrogen_bonds_accepted": 1, "angle_from_the_leaving_atom": 113}, {"atoms": "Ge2–O4", "group": "OH", "length_ang": 1.775, "bond_order": 0.82, "charge": -0.89, "hydrogen_bonds_accepted": 0, "angle_from_the_leaving_atom": 110}]}, {"point": "saddle 1", "what": "Between the two ends of its descents, Ge2–O6 forms, H22 moves from O13 to O11 and H25 moves from O6 to O13.", "unstable_mode_per_cm": "472i", "that_mode_mostly_changes": ["O11–H22", "O13–H22"], "free_energy_at_25_C_kJ_per_mol": {"ωB97M-V": 64.6, "PBE0-D3(BJ)": 59.6, "r²SCAN-D4": 45.6, "LC-ωPBE-D3(BJ)": 68.1, "ωB97M-V in C-PCM": 70.7}, "energy_without_thermal_terms_by_ωB97M-V_kJ_per_mol": 2.5, "centre": "Ge2", "centre's_charge": 1.45, "centre's_neighbours": [{"atoms": "Ge2–H5", "group": "H, which leaves", "length_ang": 1.529, "bond_order": 0.85, "charge": -0.13}, {"atoms": "Ge2–O1", "group": "OH", "length_ang": 1.794, "bond_order": 0.76, "charge": -0.89, "hydrogen_bonds_accepted": 0, "angle_from_the_leaving_atom": 120}, {"atoms": "Ge2–O3", "group": "OH", "length_ang": 1.83, "bond_order": 0.68, "charge": -0.85, "hydrogen_bonds_accepted": 1, "angle_from_the_leaving_atom": 125}, {"atoms": "Ge2–O4", "group": "OH", "length_ang": 1.853, "bond_order": 0.64, "charge": -0.88, "hydrogen_bonds_accepted": 1, "angle_from_the_leaving_atom": 95}, {"atoms": "Ge2–O6", "group": "O(O)", "length_ang": 2.202, "bond_order": 0.3, "charge": -0.51, "hydrogen_bonds_accepted": 1, "angle_from_the_leaving_atom": 76}], "other_changing_bonds": [{"atoms": "O6–H25", "length_ang": 1.535, "bond_order": 0.19}, {"atoms": "O11–H22", "length_ang": 1.27, "bond_order": 0.37}, {"atoms": "O13–H22", "length_ang": 1.162, "bond_order": 0.47}, {"atoms": "O13–H25", "length_ang": 1.036, "bond_order": 0.64}]}, {"point": "intermediate 1", "what": "an adduct", "molecules": "GeC₂H₇O₆⁻ + H₃O⁺ + 2 H₂O", "free_energy_at_25_C_kJ_per_mol": {"ωB97M-V": 48.7, "PBE0-D3(BJ)": 42.4, "r²SCAN-D4": 30.2, "LC-ωPBE-D3(BJ)": 52.2, "ωB97M-V in C-PCM": 45.3}, "energy_without_thermal_terms_by_ωB97M-V_kJ_per_mol": -15.0, "centre": "Ge2", "centre's_charge": 1.45, "centre's_neighbours": [{"atoms": "Ge2–H5", "group": "H, which leaves", "length_ang": 1.533, "bond_order": 0.85, "charge": -0.13}, {"atoms": "Ge2–O1", "group": "OH", "length_ang": 1.819, "bond_order": 0.7, "charge": -0.84, "hydrogen_bonds_accepted": 1, "angle_from_the_leaving_atom": 125}, {"atoms": "Ge2–O3", "group": "OH", "length_ang": 1.918, "bond_order": 0.53, "charge": -0.82, "hydrogen_bonds_accepted": 1, "angle_from_the_leaving_atom": 95}, {"atoms": "Ge2–O4", "group": "OH", "length_ang": 1.818, "bond_order": 0.7, "charge": -0.85, "hydrogen_bonds_accepted": 1, "angle_from_the_leaving_atom": 120}, {"atoms": "Ge2–O6", "group": "O(O)", "length_ang": 2.021, "bond_order": 0.45, "charge": -0.55, "hydrogen_bonds_accepted": 0, "angle_from_the_leaving_atom": 83}]}, {"point": "saddle 2", "what": "Between the two ends of its descents, H5–O6 forms, Ge2–H5 breaks and O6–O7 breaks.", "unstable_mode_per_cm": "843i", "that_mode_mostly_changes": ["H5–O6"], "free_energy_at_25_C_kJ_per_mol": {"ωB97M-V": 135.3, "PBE0-D3(BJ)": 109.1, "r²SCAN-D4": 74.7, "LC-ωPBE-D3(BJ)": 155.6, "ωB97M-V in C-PCM": 137.6}, "energy_without_thermal_terms_by_ωB97M-V_kJ_per_mol": 75.5, "centre": "Ge2", "centre's_charge": 1.55, "centre's_neighbours": [{"atoms": "Ge2–H5", "group": "H, which leaves", "length_ang": 1.64, "bond_order": 0.55, "charge": -0.02}, {"atoms": "Ge2–O1", "group": "OH", "length_ang": 1.811, "bond_order": 0.7, "charge": -0.84, "hydrogen_bonds_accepted": 1, "angle_from_the_leaving_atom": 126}, {"atoms": "Ge2–O3", "group": "OH", "length_ang": 1.811, "bond_order": 0.69, "charge": -0.84, "hydrogen_bonds_accepted": 1, "angle_from_the_leaving_atom": 118}, {"atoms": "Ge2–O4", "group": "OH", "length_ang": 1.836, "bond_order": 0.66, "charge": -0.85, "hydrogen_bonds_accepted": 1, "angle_from_the_leaving_atom": 100}, {"atoms": "Ge2–O6", "group": "O(O)", "length_ang": 1.913, "bond_order": 0.57, "charge": -0.55, "hydrogen_bonds_accepted": 0, "angle_from_the_leaving_atom": 53}], "other_changing_bonds": [{"atoms": "H5–O6", "length_ang": 1.599, "bond_order": 0.28}, {"atoms": "O6–O7", "length_ang": 1.757, "bond_order": 0.57}]}, {"point": "the products' complex", "molecules": "GeH₄O₄ + C₂H₄O₂ + 3 H₂O", "free_energy_at_25_C_kJ_per_mol": {"ωB97M-V": -362.9, "PBE0-D3(BJ)": -364.3, "r²SCAN-D4": -362.0, "LC-ωPBE-D3(BJ)": -365.4, "ωB97M-V in C-PCM": -360.8}, "energy_without_thermal_terms_by_ωB97M-V_kJ_per_mol": -427.2, "centre": "Ge2", "centre's_charge": 1.78, "centre's_neighbours": [{"atoms": "Ge2–H5", "group": "H(O), which leaves", "length_ang": 2.281, "bond_order": 0, "charge": 0.39}, {"atoms": "Ge2–O1", "group": "OH", "length_ang": 1.775, "bond_order": 0.76, "charge": -0.86, "hydrogen_bonds_accepted": 1}, {"atoms": "Ge2–O3", "group": "OH", "length_ang": 1.782, "bond_order": 0.74, "charge": -0.85, "hydrogen_bonds_accepted": 1}, {"atoms": "Ge2–O4", "group": "OH", "length_ang": 1.77, "bond_order": 0.8, "charge": -0.86, "hydrogen_bonds_accepted": 0}, {"atoms": "Ge2–O6", "group": "OH", "length_ang": 1.77, "bond_order": 0.79, "charge": -0.88, "hydrogen_bonds_accepted": 0}], "imaginary_modes_counted_as_real_per_cm": ["45i"]}], "barrier": {"at_25_C_kJ_per_mol": {"ωB97M-V": 135.3, "PBE0-D3(BJ)": 109.1, "r²SCAN-D4": 74.7, "LC-ωPBE-D3(BJ)": 155.6, "ωB97M-V in C-PCM": 137.6}, "range_over_the_methods_kJ_per_mol": 80.9, "that_range_as_percent_of_ωB97M-V's_barrier": 60, "by_ωB97M-V_it_runs": "from the separate reactants to saddle 2", "its_parts_by_ωB97M-V_kJ_per_mol": {"energy_in_a_vacuum": 64.6, "the_continuum": 11.0, "zero_point_energy": 3.7, "thermal_enthalpy": -4.1, "minus_T_times_entropy": 60.2}, "the_same_rise_by_the_structures'_B3LYP-D4_kJ_per_mol": 99.8}, "rates": [{"celsius": 25, "barrier_by_ωB97M-V_kJ_per_mol": 135.3, "log10_of_the_rate_per_second_with_1_mol_per_L_of_etchant": {"ωB97M-V": -10.9, "PBE0-D3(BJ)": -6.3, "r²SCAN-D4": -0.3, "LC-ωPBE-D3(BJ)": -14.5, "ωB97M-V in C-PCM": -11.3}, "log10_of_the_dilute_rate_constant_from_the_separate_reactants_by_ωB97M-V_L_per_mol_s": -10.9}, {"celsius": 80, "barrier_by_ωB97M-V_kJ_per_mol": 146.6, "log10_of_the_rate_per_second_with_1_mol_per_L_of_etchant": {"ωB97M-V": -8.8, "PBE0-D3(BJ)": -4.9, "r²SCAN-D4": 0.2, "LC-ωPBE-D3(BJ)": -11.8, "ωB97M-V in C-PCM": -9.2}}], "another_path": {"mechanism": "oxidation in one step", "points": ["the reactants' complex", {"point": "saddle 3", "what": "Between the two ends of its descents, Ge2–O6 forms, H5–O6 forms, Ge2–H5 breaks, O6–O7 breaks and H17 moves from O6 to O11.", "unstable_mode_per_cm": "840i", "that_mode_mostly_changes": ["H5–O6", "Ge2–H5"], "free_energy_at_25_C_kJ_per_mol": {"ωB97M-V": 147.0, "PBE0-D3(BJ)": 108.3, "r²SCAN-D4": 66.1, "LC-ωPBE-D3(BJ)": 170.0, "ωB97M-V in C-PCM": 149.2}, "energy_without_thermal_terms_by_ωB97M-V_kJ_per_mol": 97.0, "centre": "Ge2", "centre's_charge": 1.55, "centre's_neighbours": [{"atoms": "Ge2–H5", "group": "H, which leaves", "length_ang": 1.655, "bond_order": 0.54, "charge": 0.01}, {"atoms": "Ge2–O1", "group": "OH", "length_ang": 1.777, "bond_order": 0.8, "charge": -0.85, "hydrogen_bonds_accepted": 0, "angle_from_the_leaving_atom": 113}, {"atoms": "Ge2–O3", "group": "OH", "length_ang": 1.775, "bond_order": 0.8, "charge": -0.88, "hydrogen_bonds_accepted": 0, "angle_from_the_leaving_atom": 113}, {"atoms": "Ge2–O4", "group": "OH", "length_ang": 1.781, "bond_order": 0.78, "charge": -0.89, "hydrogen_bonds_accepted": 0, "angle_from_the_leaving_atom": 107}, {"atoms": "Ge2–O6", "group": "OH(O)", "length_ang": 2.886, "bond_order": 0.11, "charge": -0.44, "hydrogen_bonds_accepted": 0, "angle_from_the_leaving_atom": 13}], "other_changing_bonds": [{"atoms": "H5–O6", "length_ang": 1.321, "bond_order": 0.32}, {"atoms": "O6–O7", "length_ang": 1.772, "bond_order": 0.57}, {"atoms": "O6–H17", "length_ang": 1.022, "bond_order": 0.67}]}, "the products' complex"], "barrier_at_25_C_kJ_per_mol": {"ωB97M-V": 147.0, "PBE0-D3(BJ)": 108.3, "r²SCAN-D4": 66.1, "LC-ωPBE-D3(BJ)": 170.0, "ωB97M-V in C-PCM": 149.2}}, "other_minima": [{"point": "intermediate 2", "what": "an adduct", "molecules": "GeC₂H₈O₆ + 3 H₂O", "free_energy_at_25_C_kJ_per_mol": {"ωB97M-V": 34.0, "PBE0-D3(BJ)": 33.7, "r²SCAN-D4": 24.6, "LC-ωPBE-D3(BJ)": 40.1, "ωB97M-V in C-PCM": 29.8}, "energy_without_thermal_terms_by_ωB97M-V_kJ_per_mol": -30.5, "centre": "Ge2", "centre's_charge": 1.46, "centre's_neighbours": [{"atoms": "Ge2–H5", "group": "H, which leaves", "length_ang": 1.524, "bond_order": 0.86, "charge": -0.1}, {"atoms": "Ge2–O1", "group": "OH", "length_ang": 1.805, "bond_order": 0.72, "charge": -0.84, "hydrogen_bonds_accepted": 1, "angle_from_the_leaving_atom": 124}, {"atoms": "Ge2–O3", "group": "OH", "length_ang": 1.806, "bond_order": 0.72, "charge": -0.84, "hydrogen_bonds_accepted": 1, "angle_from_the_leaving_atom": 121}, {"atoms": "Ge2–O4", "group": "OH₂", "length_ang": 2.064, "bond_order": 0.37, "charge": -0.7, "hydrogen_bonds_accepted": 0, "angle_from_the_leaving_atom": 88}, {"atoms": "Ge2–O6", "group": "O(O)", "length_ang": 1.952, "bond_order": 0.52, "charge": -0.53, "hydrogen_bonds_accepted": 0, "angle_from_the_leaving_atom": 89}]}], "ways_into_side_wells": [{"from": "the reactants' complex", "to": "intermediate 2", "point": "saddle 4", "what": "Between the two ends of its descents, Ge2–O6 forms, H23 moves from O6 to O12 and H25 moves from O12 to O1.", "unstable_mode_per_cm": "383i", "that_mode_mostly_changes": ["O1–H25", "O12–H25"], "free_energy_at_25_C_kJ_per_mol": {"ωB97M-V": 81.2, "PBE0-D3(BJ)": 78.1, "r²SCAN-D4": 64.1, "LC-ωPBE-D3(BJ)": 84.8, "ωB97M-V in C-PCM": 79.6}, "energy_without_thermal_terms_by_ωB97M-V_kJ_per_mol": 25.5, "centre": "Ge2", "centre's_charge": 1.45, "centre's_neighbours": [{"atoms": "Ge2–H5", "group": "H, which leaves", "length_ang": 1.526, "bond_order": 0.86, "charge": -0.12}, {"atoms": "Ge2–O1", "group": "OH", "length_ang": 1.857, "bond_order": 0.63, "charge": -0.78, "hydrogen_bonds_accepted": 1, "angle_from_the_leaving_atom": 117}, {"atoms": "Ge2–O3", "group": "OH", "length_ang": 1.867, "bond_order": 0.63, "charge": -0.88, "hydrogen_bonds_accepted": 1, "angle_from_the_leaving_atom": 101}, {"atoms": "Ge2–O4", "group": "OH", "length_ang": 1.786, "bond_order": 0.78, "charge": -0.9, "hydrogen_bonds_accepted": 0, "angle_from_the_leaving_atom": 128}, {"atoms": "Ge2–O6", "group": "O(O)", "length_ang": 2.197, "bond_order": 0.31, "charge": -0.5, "hydrogen_bonds_accepted": 1, "angle_from_the_leaving_atom": 84}], "other_changing_bonds": [{"atoms": "O1–H25", "length_ang": 1.307, "bond_order": 0.33}, {"atoms": "O6–H23", "length_ang": 1.51, "bond_order": 0.2}, {"atoms": "O12–H23", "length_ang": 1.042, "bond_order": 0.63}, {"atoms": "O12–H25", "length_ang": 1.129, "bond_order": 0.5}]}], "net_reaction": {"about": "That bond's reaction with the neutral reagent, between separate molecules in the continuum with no explicit water, each at 1 mol/L but for water, which is pure. The path's own products may differ from these, as by taking up water. Against eight measured equilibria, ωB97M-V's net reactions are 28 kJ/mol (109%) too favourable for the four in which HF replaces a borate's OH, and 6 (47%) off on average for the rest.", "smiles": "CC(=O)OO + [OH][GeH]([OH])[OH] >> CC(=O)O + [OH][Ge]([OH])([OH])[OH]", "free_energy_at_25_C_kJ_per_mol": {"ωB97M-V": -375.7, "PBE0-D3(BJ)": -369.6, "r²SCAN-D4": -365.6, "LC-ωPBE-D3(BJ)": -378.9, "CCSD(T)": -385.0, "ωB97M-V in C-PCM": -372.0}, "energy_without_thermal_terms_by_ωB97M-V_kJ_per_mol": -384.3}, "other_saddles_or_held_points": {"about": "These are the structures' own B3LYP-D4 energies, with no thermal terms, above the reactants' complex. None is on the paths above.", "list": [{"between": ["the reactants' complex", "an adduct"], "is_a_saddle": true, "energy_kJ_per_mol": 73.7, "changing_bonds_ang": ["Ge–O 1.95", "O–H 1.05", "O–H 1.21", "O–H 1.21", "O–H 1.48"]}, {"between": ["an adduct", "an adduct"], "is_a_saddle": true, "energy_kJ_per_mol": 73.8, "changing_bonds_ang": ["O–H 1.18", "O–H 1.24"]}, {"between": ["the products' complex", "intermediate 2"], "is_a_saddle": true, "energy_kJ_per_mol": 102.9, "changing_bonds_ang": ["Ge–H 1.64", "O–H 1.03", "H–O 1.59", "O–O 1.76", "O–H 1.52"]}]}, "starts_in_the_search": 10832, "doubts": ["Some of these results are doubtful; see the notes after them."], "series": ["Ge–H, with OH or SiH₃ on the centre, in which what changes is the number of SiH₃ groups on the centre", "Ge–H, with OH or GeH₃ on the centre, in which what changes is the number of GeH₃ groups on the centre", "Ge(OH)₃–H with each etchant"], "structures_ang": {"the separate cluster": ["O 0.919 1.041 0.982", "Ge -0.116 0.253 -0.247", "O 0.685 -1.227 -0.869", "O -1.485 -0.182 0.819", "H 1.737 1.402 0.603", "H -0.473 1.106 -1.458", "H 0.963 -1.829 -0.159", "H -2.231 -0.564 0.329"], "the reactants' complex": ["O 1.573 -1.441 -1.122", "Ge 1.690 -1.696 0.653", "O 1.284 -0.118 1.437", "O 0.462 -2.847 1.216", "H 3.082 -2.190 1.014", "O 2.135 0.987 -1.964", "O 1.500 1.761 -0.944", "C 0.193 2.040 -1.203", "C -0.353 2.967 -0.163", "O -0.404 1.594 -2.158", "O -0.962 -1.296 -1.951", "O -1.354 0.340 2.056", "O -1.998 -1.802 0.544", "H 0.623 -1.457 -1.446", "H -1.921 -1.006 1.134", "H -0.458 -2.559 0.990", "H 1.560 0.635 0.885", "H 0.261 2.972 0.746", "H -0.365 3.982 -0.593", "H -1.386 2.674 0.067", "H -0.976 -0.333 -2.097", "H -1.447 -1.438 -1.103", "H 1.975 0.039 -1.644", "H -1.474 0.199 3.007", "H -0.388 0.205 1.895", "H -2.853 -2.212 0.744"], "saddle 1": ["O -0.018 1.694 -2.108", "Ge -0.121 1.429 -0.337", "O -1.414 0.201 0.075", "O -1.170 2.880 0.136", "H 1.046 1.809 0.574", "O 1.250 -0.290 -0.470", "O 0.768 -1.540 -0.999", "C 0.824 -1.631 -2.336", "C 0.417 -2.995 -2.806", "O 1.167 -0.710 -3.059", "O -0.840 -0.026 2.711", "O -1.099 2.644 2.899", "O 1.378 -0.760 2.049", "H 0.488 0.963 -2.519", "H -1.184 -0.676 -0.273", "H -2.065 2.846 -0.236", "H -0.847 0.953 2.917", "H 0.010 -3.607 -1.992", "H -0.322 -2.885 -3.612", "H 1.308 -3.489 -3.226", "H -1.261 -0.055 1.810", "H 0.335 -0.411 2.425", "H -1.165 2.831 1.928", "H -0.341 3.164 3.205", "H 1.378 -0.627 1.022", "H 1.476 -1.712 2.222"], "intermediate 1": ["O 0.451 1.647 -0.430", "Ge 0.396 0.320 -1.673", "O -1.348 0.955 -2.160", "O -0.264 -1.255 -1.048", "H 0.975 0.405 -3.090", "O 2.286 -0.227 -1.210", "O 2.658 -0.197 0.181", "C 2.491 -1.360 0.830", "C 3.035 -1.289 2.225", "O 1.964 -2.339 0.328", "O -3.059 0.963 -0.395", "O -2.455 -1.387 0.502", "O -1.608 2.506 1.105", "H 1.268 1.600 0.090", "H -1.655 0.557 -2.989", "H 0.470 -1.795 -0.690", "H -2.347 0.955 -1.223", "H 3.320 -0.267 2.505", "H 2.279 -1.682 2.920", "H 3.920 -1.943 2.277", "H -2.952 0.037 0.014", "H -2.630 1.608 0.260", "H -1.634 -1.422 -0.062", "H -3.018 -2.114 0.193", "H -0.807 2.266 0.569", "H -1.737 3.457 0.971"], "saddle 2": ["O -1.500 1.093 0.235", "Ge 0.073 1.098 1.134", "O 0.959 -0.448 0.809", "O -0.681 0.684 2.756", "H 0.943 2.427 1.543", "O 1.078 2.228 -0.037", "O 1.252 2.138 -1.783", "C 1.821 1.059 -2.217", "C 2.079 1.061 -3.710", "O 2.154 0.088 -1.521", "O -0.580 -2.469 0.931", "O -2.508 -1.380 -0.358", "O -1.284 -1.898 3.326", "H -1.398 1.549 -0.616", "H 1.468 -0.317 -0.038", "H -0.155 1.042 3.490", "H -0.901 -2.369 1.904", "H 3.169 1.056 -3.868", "H 1.641 1.934 -4.208", "H 1.670 0.134 -4.141", "H -1.371 -2.143 0.361", "H 0.116 -1.709 0.836", "H -2.484 -1.498 -1.321", "H -2.203 -0.450 -0.196", "H -1.123 -0.926 3.192", "H -2.235 -1.985 3.497"], "the products' complex": ["O -1.402 1.214 1.406", "Ge 0.316 0.857 1.678", "O 0.778 -0.739 1.034", "O 0.455 0.970 3.439", "H 1.424 1.803 -0.078", "O 1.399 2.011 0.886", "O 1.220 1.226 -1.772", "C 1.592 0.124 -2.190", "C 2.057 -0.105 -3.597", "O 1.604 -0.956 -1.440", "O -0.992 -2.622 1.661", "O -2.996 -0.875 2.270", "O -1.588 1.629 -1.256", "H -1.566 1.363 0.434", "H 1.265 -0.797 -0.498", "H 1.326 0.692 3.766", "H -0.750 -3.106 2.466", "H 2.092 0.840 -4.150", "H 1.364 -0.804 -4.092", "H 3.050 -0.580 -3.586", "H -1.777 -2.071 1.913", "H 0.135 -1.471 1.278", "H -2.514 -0.076 1.947", "H -3.779 -0.947 1.702", "H -0.649 1.495 -1.498", "H -2.066 0.927 -1.723"], "saddle 3": ["O 0.003 -3.556 2.588", "Ge 0.378 -2.334 1.353", "O 0.372 -3.291 -0.141", "O 1.967 -1.616 1.713", "H -0.709 -1.086 1.319", "O -1.123 0.082 0.864", "O -1.829 1.659 0.471", "C -0.917 2.556 0.225", "C -1.508 3.935 0.003", "O 0.298 2.360 0.176", "O -1.508 -0.673 -1.621", "O 1.091 -1.411 -2.007", "O 2.101 0.348 -0.177", "H -0.045 -3.184 3.484", "H 0.659 -2.728 -0.903", "H 2.126 -0.855 1.095", "H -1.298 -0.245 -0.088", "H -1.102 4.337 -0.937", "H -2.604 3.924 -0.029", "H -1.169 4.580 0.830", "H -0.605 -0.963 -1.900", "H -2.062 -1.466 -1.682", "H 1.565 -0.747 -1.446", "H 1.598 -1.499 -2.828", "H 1.403 1.031 -0.018", "H 2.919 0.840 -0.342"], "intermediate 2": ["O -0.363 -1.457 -0.750", "Ge 0.046 -0.017 -1.760", "O 0.089 1.537 -0.840", "O -1.999 0.202 -1.922", "H 0.118 -0.028 -3.282", "O 1.975 -0.309 -1.695", "O 2.487 -0.737 -0.421", "C 2.922 0.267 0.366", "C 3.585 -0.268 1.598", "O 2.783 1.444 0.087", "O -3.339 0.411 0.270", "O -2.461 -2.118 0.894", "O -1.412 1.993 1.399", "H 0.442 -1.866 -0.393", "H 1.018 1.738 -0.603", "H -2.260 0.918 -2.525", "H -2.552 0.318 -1.064", "H 3.176 0.254 2.474", "H 3.453 -1.352 1.700", "H 4.660 -0.036 1.532", "H -3.169 -0.503 0.604", "H -2.732 0.987 0.797", "H -1.711 -1.943 0.276", "H -2.968 -2.833 0.480", "H -0.821 1.821 0.624", "H -0.966 1.577 2.152"], "saddle 4": ["O -0.788 1.253 1.538", "Ge 0.769 0.687 0.699", "O 1.889 1.684 1.812", "O 1.155 1.694 -0.725", "H 1.248 -0.728 1.010", "O -0.613 -0.337 -0.668", "O -0.744 -1.700 -0.260", "C -0.072 -2.553 -1.046", "C -0.219 -3.966 -0.567", "O 0.575 -2.207 -2.021", "O 0.842 0.357 -3.134", "O -2.666 0.853 0.089", "O 0.131 3.418 2.950", "H -0.647 2.082 2.061", "H 0.944 2.971 2.605", "H 0.986 1.236 -1.583", "H 2.214 1.136 2.544", "H -0.897 -4.042 0.291", "H -0.591 -4.582 -1.400", "H 0.779 -4.339 -0.288", "H 1.683 0.281 -3.609", "H 0.701 -0.524 -2.719", "H -1.975 0.270 -0.431", "H -2.900 1.610 -0.476", "H -1.895 1.180 0.846", "H 0.090 4.267 2.484"]}, "notes_on_the_results": {"doubts": ["The structures' own method gives a barrier 36 kJ/mol lower, so ωB97M-V's own saddle may lie elsewhere."]}, "run_times": ["search by a learned potential (OrbMol-v2) plus a model of solvation, 2 runs (26 atoms): 351 to 644 s each on 32 vCPUs (AMD EPYC, Intel Xeon).", "convergence of saddles, with the descents to their ends, by B3LYP-D4 in C-PCM water, in PySCF, 15 runs (26 atoms): 56 to 1,435 s each on 8 vCPUs (AMD EPYC, Intel Xeon).", "relaxation of the lowest candidates by B3LYP-D4 in C-PCM water, in PySCF, 5 runs (26 atoms): 81 to 629 s each on 8 vCPUs (AMD EPYC, Intel Xeon).", "vibrations by B3LYP-D4 in C-PCM water, in PySCF, 10 runs (18 to 26 atoms): 214 to 1,351 s each on 16 vCPUs (AMD EPYC, Intel Xeon).", "def2-TZVPD single points in PySCF, in four functionals in SMD water, and in ωB97M-V also in C-PCM and a vacuum, 16 runs (8 to 26 atoms): 44 to 1,410 s each on 4 vCPUs (AMD EPYC, Intel Xeon).", "search by a learned potential (OrbMol-v2) plus a model of solvation, 4 runs (8 to 9 atoms): 22 to 279 s each on 4 vCPUs (AMD EPYC, Intel Xeon).", "relaxation of the lowest candidates by B3LYP-D4 in C-PCM water, in PySCF, 5 runs (8 to 18 atoms): 30 to 246 s each on 4 vCPUs (AMD EPYC, Intel Xeon).", "vibrations by B3LYP-D4 in C-PCM water, in PySCF, 4 runs (8 to 9 atoms): 50 to 126 s each on 4 vCPUs (AMD EPYC).", "search by a learned potential (OrbMol-v2) plus a model of solvation, 2 runs (18 atoms): 284 to 634 s each on 16 vCPUs (AMD EPYC)."]}